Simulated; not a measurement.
{"formula": "SrMn(SO4)2", "space_group": "R-3", "property": "magnetocrystalline anisotropy and orbital moments", "method": {"name": "r²SCAN with spin–orbit coupling, in the projected form, by second variation", "program": "dft", "known_error": "On insulators with first-row d³ or high-spin d⁵ ions in our tests, it missed the measured anisotropy by up to 0.35 meV per magnetic atom. On eight of those in the DFT code, second variation missed by up to 0.13 meV, which was half of that crystal's measured value, and gave the wrong sign for one with a tiny anisotropy. r²SCAN has no unique form for spins that can tilt. On 60 random magnets with small cells, in the DFT code but with older PAW data and coarser k-meshes, the spin–orbit part in its multicollinear form, which we trust less, differed from the projected form's by a median of 21%, and had the other sign for 6. In the projected form, second variation came within 10% of self-consistent runs for 56 of the 58 of those that had both."}, "notes": ["These values belong to the calculated collinear order, which may well not be the real one, and another order would have others.", "The anisotropy is for 0 K, and includes the dipolar energy.", "The remaining notes are on the crystal's structure and ground state.", "In our tests on oxides of divalent Mn or Ni, the gap in r²SCAN with a U was mostly too narrow, by up to 1.8 eV.", "r²SCAN+U can choose the wrong magnetic order, or give one to a crystal that really has none."], "caution": "Some of these results are doubtful; see the notes after them.", "values": {"anisotropy_constant_MJ_per_m3": -0.053, "anisotropy_energy_meV_per_magnetic_atom": -0.049, "easy_plane_at_right_angles_to": "c", "direction_is_clear_of_the_known_error": false, "spin_magnetisation_T": 0.4}, "structure": {"cell": {"a": 4.851, "c": 21.482}, "sites": [["Sr", "3a", 0, 0, 0], ["Mn", "3b", 0, 0, 0.5], ["S", "6c", 0, 0, 0.2498], ["O", "6c", 0, 0, 0.3188], ["O", "18f", 0.0045, 0.2923, 0.7716]], "relaxed_in": "r²SCAN+U (U = 1.7 eV on Mn)", "starting_structure": "a calculated one from the Alexandria database"}, "ground_state": {"method": "r²SCAN+U", "program": "dft", "energy_above_hull_meV_per_atom": 23, "magnetic_order": "ferromagnetic", "kind_of_order_is_decided_in_this_method": false}, "notes_on_the_results": {"notes": ["Spin–orbit coupling is added to the collinear state by second variation. In r²SCAN the spin moments within atomic spheres are Mn 4.31 μB. This calculation leaves out the U, so its moments and gap differ from the ground state's. Without spin–orbit coupling, and on a rough k-mesh, the gap is about 4.1 eV.", "The spins come out lying in the plane at right angles to c. Along c they cost 0.049 meV per magnetic atom more, so K = −0.053 MJ/m³. K is less than semilocal functionals usually miss by in an insulator, so which direction is easier isn't settled.", "In meV per magnetic atom, the energy along a less that along c is made of −0.0126 from spin–orbit coupling in second variation and −0.0361 from the dipolar fields between the atoms (without a sample's shape). Half the change in each element's spin–orbit energy is Sr +0.0003, Mn −0.0040, S −0.0040, O −0.0047. That splits what two elements cause together equally between them, and would add up to the first part if second order were exact.", "Orbital moments projected on orthogonalised (Löwdin) atomic orbitals are all under 0.002 μB.", "The anisotropy field 2|K|/M would be 0.337 T, but no field, magnetic hardness or energy product is given as a value, since K's sign isn't settled.", "The dipolar part is summed over the spin density of the run without spin–orbit coupling. It leaves out each atom's field on itself, taking an atom to be all the points that lie nearest to it. With touching spheres as the atoms, it would be −0.0394 meV per magnetic atom, in place of −0.0361.", "In its projected form, r²SCAN sees the spin density only along the direction that is being tested, so a tilt of the spins away from that direction has no exchange field.", "The finest k-mesh has 648 points, with a smearing of 0.05 eV. The directions are compared by their free energies at that smearing. The PAW data and the cutoff, of 594 eV, are the defaults of the DFT code.", "The remaining notes are on the crystal's structure and ground state.", "The magnetic order is undecided, since the lowest states are too close to rank with confidence.", "The gap depends on the order: in r²SCAN+U and on the same k-points, another state, with opposed spins and no net moment, has a gap that is 0.19 eV wider."]}, "run_times": {"this_property": ["r²SCAN single point (12 atoms, 81 k-points, spin-polarised): 16 s on 4 vCPUs (Intel Xeon).", "NumPy and SciPy, dipolar sum over the spin density: 9 s on 4 vCPUs (Intel Xeon).", "r²SCAN single point with force-theorem magnetic anisotropy, continued from the converged state, 2 runs (12 atoms, 81 k-points, spin-polarised): 32 s and 1.7 min (648-point k-mesh for the non-self-consistent bands) on 4 vCPUs (Intel Xeon).", "Together these used 11 vCPU-minutes."]}}